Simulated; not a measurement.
{"formula": "CoZrSbO6", "space_group": "P4_2nm", "property": "relaxed structure and formation energy", "method": {"name": "r²SCAN+U (U = 2.3 eV on Co)", "program": "dft", "known_error": "On oxides and halides with a U in our tests, it missed measured formation enthalpies by 0.03 eV per atom and volumes by 1% on average. Its competing phases and elements may have used any of our builds. Put on one zero, their energies agreed within 0.13 meV per atom in nine of ten, but about one magnetic run in fifty ended in another state."}, "notes": ["A learned potential took the relaxation's first steps, and DFT finished it. No distortion of lower symmetry was looked for, except any that an order of spins or orbitals brings, so the crystal may be unstable against one.", "The values with spin–orbit coupling rest on a further run, with no atom moved and the spins started along c. All the others leave it out.", "The hull is built from a list of measured and predicted phases of these elements, in the same method. Most of those were relaxed by a learned potential and then loosely by DFT, which in a few left the potential's cell as it was.", "The energies of the metals with a U, and of O₂, F₂ and Cl₂, each have a shift that is fitted to measured formation enthalpies.", "A label such as O1 counts that element's sites, in the structure's order.", "Our list of phases has no other structure of this formula, so none was compared.", "Its gap is called direct or indirect in the zone of the magnetic cell, which is twice as large as the crystal's primitive cell and folds its bands.", "In our tests on oxides, the gap in r²SCAN with a U missed measured ones by 0.5 eV on average, and was about as often too wide as too narrow.", "r²SCAN+U can choose the wrong magnetic order, or give one to a crystal that really has none."], "caution": "Some of these results are doubtful; see the notes after them.", "structure": {"cell": {"a": 4.704, "c": 9.405}, "sites": [["Co", "2a", 0, 0, 0], ["Zr", "2a", 0, 0, 0.3307], ["Sb", "2a", 0, 0, 0.6681], ["O", "4c", 0.1878, 0.1878, 0.832], ["O", "4c", 0.2008, 0.2008, 0.5089], ["O", "4c", 0.2029, 0.2029, 0.1654]], "relaxed_in": "r²SCAN+U (U = 2.3 eV on Co)", "before_relaxation": {"source": "a calculated one from the Alexandria database", "space_group": "P4_2nm", "cell": {"a": 4.767, "c": 9.481}, "sites": [["Co", "2a", 0, 0, 0], ["Zr", "2a", 0, 0, 0.3308], ["Sb", "2a", 0, 0, 0.6686], ["O", "4c", 0.187, 0.187, 0.8339], ["O", "4c", 0.2007, 0.2007, 0.5091], ["O", "4c", 0.2025, 0.2025, 0.1658]]}}, "values": {"formation_energy_eV_per_atom": -2.189, "energy_above_hull_meV_per_atom": 79, "band_gap_eV": 1.46, "gap_is_direct": false, "least_direct_gap_eV": 1.57, "density_g_per_cm3": 5.87, "volume_Å3_per_atom": 11.56, "magnetic_order": "antiferromagnetic", "kind_of_order_is_decided_in_this_method": false, "net_moment_μB_per_formula_unit": 0.0, "formation_energy_with_spin_orbit_eV_per_atom": -2.184, "band_gap_with_spin_orbit_eV": 1.45, "dimensions_of_bonding": 3, "is_polar": true, "nearest_neighbours_Å": {"Sb–O": 1.98, "Co–O": 1.99, "Zr–O": 2.06}, "neighbours": {"Co": "6 O (2 at 1.99, 2 at 2.01 and 2 at 2.06 Å) [CoO₆ octahedron, angles 77 to 101°]", "Zr": "6 O (2 at 2.06, 2 at 2.08 and 2 at 2.14 Å) [ZrO₆ octahedron, angles 77 to 100°]", "Sb": "6 O (4 at 1.98 and 2 at 2.01 Å) [SbO₆ octahedron, angles 78 to 99°]", "O1": "1 Sb at 1.98 Å, 1 Co at 2.01 Å and 1 Zr at 2.08 Å", "O2": "1 Co at 1.99 Å, 1 Sb at 2.01 Å and 1 Zr at 2.14 Å", "O3": "1 Sb at 1.98 Å, 1 Zr at 2.06 Å and 1 Co at 2.06 Å"}, "shortest_distances_of_other_pairs_Å": {"Co–Zr": 3.11, "Co–Sb": 3.12, "Zr–Sb": 3.17}, "lowest_mixture_of_other_formulas": [{"formula": "CoSb2O6", "space_group": "P4_2/mnm", "share_of_atoms": 0.5, "formation_energy_eV_per_atom": -1.635, "structure_is_from": "the Materials Project"}, {"formula": "ZrO2", "space_group": "P2_1/c", "share_of_atoms": 0.333, "formation_energy_eV_per_atom": -3.841, "structure_is_from": "the Materials Project"}, {"formula": "Co3O4", "space_group": "Fd-3m", "share_of_atoms": 0.13, "formation_energy_eV_per_atom": -1.309, "structure_is_from": "the Materials Project"}, {"formula": "O2", "share_of_atoms": 0.037}], "energy_above_that_mixture_meV_per_atom": 79}, "notes_on_the_results": {"notes": ["Through its 6 O, Co shares edges with 1 Zr and 1 Sb, and corners with 4 Zr and 4 Sb. Through its 6 O, Zr shares edges with 1 Co and 1 Sb, and corners with 4 Co and 4 Sb. Through its 6 O, Sb shares edges with 1 Co and 1 Zr, and corners with 4 Co and 4 Zr.", "The formation energy is relative to Co's fitted energy, ω-Zr (not its usual form), rhombohedral Sb and O₂'s fitted energy.", "Occupations of the d shells' natural orbitals, out of 1 for each spin, with U = 2.3 eV on Co: Co, majority 1.00 × 3, 0.99 × 2 and minority 0.99, 0.36, 0.23, 0.14, 0.13.", "The electrons with a U may settle in several states, and this is the lowest that a search found in this cell."]}, "run_times": {"relaxation_and_ground_state": ["The learned potential PET-OMat, first guess at the structure, which DFT may not use (18 atoms): 9 s on 4 vCPUs (AMD EPYC).", "r²SCAN+U single point, 13 runs: from 12 s (18 atoms, 75 k-points, light settings) to 62 s (36 atoms, 12 k-points, spin-polarised, light settings) on 4 vCPUs (AMD EPYC), summing to 8.1 min.", "r²SCAN+U single point, 4 runs (36 atoms, spin-polarised): from 23 s (32 k-points, light settings) to 93 s (90 k-points) on 16 vCPUs (AMD EPYC), summing to 2.9 min.", "r²SCAN+U search for the lowest filling of the orbitals, 2 runs (spin-polarised, light settings): 41 s (36 atoms, 12 k-points) and 86 s (18 atoms, 18 k-points) on 4 vCPUs (AMD EPYC).", "r²SCAN+U relaxation (18 atoms, 75 k-points, spin-polarised, 6 steps): 18 s on 16 vCPUs (AMD EPYC).", "r²SCAN+U relaxation (18 atoms, 75 k-points, 7 steps): 29 s on 4 vCPUs (AMD EPYC).", "r²SCAN+U single point with band energies, 3 runs (36 atoms, spin-polarised): from 51 s (24 k-points, bands at 12 k-points) to 3.1 min (90 k-points, bands at 70 k-points) on 16 vCPUs (AMD EPYC), summing to 6.5 min.", "r²SCAN+U+SOC single point with band energies (36 atoms, 24 k-points, bands at 12 k-points): 6.7 min on 16 vCPUs (AMD EPYC).", "Together these used 5.1 vCPU-hours."]}}